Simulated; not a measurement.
{"formula": "LaCuO2", "space_group": "R-3m", "property": "the electronic and static permittivities, Born charges and optical vibrations at Γ", "method": {"name": "a repeat of the dielectric response, starting from the crystal as relaxed in r²SCAN", "program": "VASP 6.6.1", "run_in": "r²SCAN", "the_first_calculation_was_run_in": "r²SCAN", "as_run": ["VASP calculated the response to a field from finite fields, and the vibrations at Γ from displacements in r²SCAN, for the crystal as our DFT code relaxed it."], "by_quantity": ["birefringence: r²SCAN, of the electrons alone, at long wavelengths; in size", "refractive index: r²SCAN, of the electrons alone, at long wavelengths"], "the_first_calculation_in_general": "Perturbation theory gives the electronic permittivity and, except in most magnets, the Born charges. Where it can't take the ground state's functional, another stands in. Harmonic vibrations give the ions' part. Against measurements, r²SCAN's electronic permittivity was typically 5% off (HSE06's 2%), at worst 31% high or 66% low, and the top frequency 3%. Across 120 crystals, r²SCAN's static permittivity was typically 4% off below 20, and 21% above. Our DFT code gives the electrons' response and force constants. A repeat uses VASP. Our own scripts take slopes where runs give only forces or Berry phases, impose symmetry and sum rules, find the modes, and apply Gonze and Lee's formulas.", "caveats": ["VASP's response to a field is on a fixed k-mesh, and unlike our DFT code's has no test of its own error."]}, "notes": ["VASP calculated the response to a field from finite fields, and the vibrations at Γ from displacements in r²SCAN, for the crystal as our DFT code relaxed it.", "VASP's response to a field is on a fixed k-mesh, and unlike our DFT code's has no test of its own error. We set its finite fields up to 2.5 times as strong as those from which VASP warns of tunnelling."], "values": {"electronic_permittivity": 4.55, "static_permittivity": 12.3, "refractive_index": 2.133, "birefringence": 0.133, "lowest_optical_vibration_at_Γ_in_cm⁻¹": 114, "highest_vibration_at_Γ_without_the_longitudinal_shift_in_cm⁻¹": 650, "highest_vibration_at_Γ_with_the_longitudinal_shift_in_cm⁻¹": 700}, "structure": {"cell": {"a": 3.852, "c": 16.89}, "sites": [["La", "3a", 0, 0, 0], ["Cu", "3b", 0, 0, 0.5], ["O", "6c", 0, 0, 0.3937]], "relaxed_in": "r²SCAN", "starting_structure": "a measured one from the Crystallography Open Database"}, "notes_on_the_results": {"notes": ["Electronic permittivity ε∞, with the ions held: 4.74 in the plane of a and b and 4.17 along c, with a mean of 4.55. Well below the gap and above the vibrations, the mean gives a refractive index of 2.133, and the birefringence is 0.133, with the lower index for a field along c.", "Born charges in e, as means over directions: La +4.16 (principal values +3.31, +4.59 and +4.59), Cu +0.23 (principal values −0.34, −0.34 and +1.37), O −2.20.", "Static permittivity, with the ions free and the cell held: 14.4 in the plane of a and b and 8.28 along c, with a mean of 12.3. Of the 7.78 that the ions add to the mean, 3.72 comes from the vibration at 279 cm⁻¹ (kinetic energy 86% O), 2.69 from that at 114 cm⁻¹ (68% Cu and 32% La) and 1.00 from that at 194 cm⁻¹ (42% Cu, 41% La and 17% O). The polar vibrations' mean frequency, weighted by what each adds and taken over inverse squares, is 166 cm⁻¹.", "Optical vibrations at Γ, without the longitudinal shift, in cm⁻¹: 114* (×2), 194*, 279* (×2), 300 (×2), 617*, 650. Those marked * are infrared-active. The lowest one's kinetic energy is 68% Cu and 32% La, and the highest one's 100% O. With the field that a long polar wave brings, the highest frequency in any direction is 700 cm⁻¹, and that vibration's kinetic energy is 77% O and 22% Cu."]}, "run_times": {"this_calculation": ["VASP, r²SCAN finite-field permittivity and Born charges with their ground state (4 atoms, 6×6×6 k-mesh): 36 min on 16 vCPUs (AMD EPYC).", "VASP, r²SCAN forces in one displaced cell for Γ phonons, 6 runs (4 atoms, 196 k-points): 28 to 60 s each on 16 vCPUs (AMD EPYC), summing to 4.2 min.", "Together these used 11 vCPU-hours."]}}